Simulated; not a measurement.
{"formula": "Cs3MoReO8", "space_group": "R3m", "property": "relaxed structure and formation energy", "method": {"name": "r²SCAN", "program": "dft", "known_error": "On oxides and halides in our tests, it missed measured formation enthalpies by 0.07 eV per atom and volumes by 1% on average. Its competing phases and elements may have used any of our builds. Put on one zero, their energies agreed within 0.13 meV per atom in nine of ten, but about one magnetic run in fifty ended in another state."}, "notes": ["A learned potential took the relaxation's first steps, and DFT finished it. No distortion of lower symmetry was looked for, except any that an order of spins or orbitals brings, so the crystal may be unstable against one.", "The values with spin–orbit coupling rest on a further run, with no atom moved. All the others leave it out.", "The hull is built from a list of measured and predicted phases of these elements, in the same method. Most of those were relaxed by a learned potential and then loosely by DFT, which in a few left the potential's cell as it was.", "In our tests the cohesive energies of 22 transition metals missed by 0.4 eV per atom on average, and a compound carries its elements' errors in proportion.", "A label such as Cs1 counts that element's sites, in the structure's order.", "The formation energy is relative to bcc Cs, bcc Mo, hcp Re and O₂ molecules.", "Our list of phases has no other structure of this formula, so none was compared.", "In a wide-gap oxide of Ti, V, Nb, Ta, Mo or W, the gap in r²SCAN is typically 0 to 15% below the measured edge of absorption, by our tests."], "structure": {"cell": {"a": 6.449, "c": 23.338}, "sites": [["Cs", "3a", 0, 0, 0], ["Cs", "3a", 0, 0, 0.1913], ["Cs", "3a", 0, 0, 0.4013], ["Mo", "3a", 0, 0, 0.7902], ["Re", "3a", 0, 0, 0.6043], ["O", "3a", 0, 0, 0.5305], ["O", "3a", 0, 0, 0.866], ["O", "9b", 0.1491, 0.8509, 0.7642], ["O", "9b", 0.187, 0.813, 0.2955]], "relaxed_in": "r²SCAN", "before_relaxation": {"source": "a guess, made by putting other elements into another crystal's structure, and relaxing or resizing it with learned potentials", "space_group": "R3m", "cell": {"a": 6.471, "c": 23.148}, "sites": [["Cs", "3a", 0, 0, 0], ["Cs", "3a", 0, 0, 0.1929], ["Cs", "3a", 0, 0, 0.4021], ["Mo", "3a", 0, 0, 0.791], ["Re", "3a", 0, 0, 0.6064], ["O", "3a", 0, 0, 0.5318], ["O", "3a", 0, 0, 0.8674], ["O", "9b", 0.1488, 0.8512, 0.765], ["O", "9b", 0.1874, 0.8126, 0.2975]]}}, "values": {"formation_energy_eV_per_atom": -2.189, "energy_above_hull_meV_per_atom": 0, "cohesive_energy_eV_per_atom": 5.11, "band_gap_eV": 3.58, "gap_is_direct": false, "least_direct_gap_eV": 3.59, "density_g_per_cm3": 4.79, "volume_Å3_per_atom": 21.56, "magnetic_order": "none", "formation_energy_with_spin_orbit_eV_per_atom": -2.184, "band_gap_with_spin_orbit_eV": 3.55, "least_direct_gap_with_spin_orbit_eV": 3.56, "dimensions_of_bonding": 3, "is_polar": true, "nearest_neighbours_Å": {"Re–O": 1.72, "Mo–O": 1.77, "Cs–O": 3.0}, "neighbours": {"Cs1 and Cs3": "10 O at 3.01 to 3.35 Å", "Cs2": "12 O (3 at 3.00, 3 at 3.20 and 6 at 3.73 Å)", "Mo": "4 O at 1.77 Å [MoO₄ tetrahedron]", "Re": "4 O (1 at 1.72 and 3 at 1.73 Å) [ReO₄ tetrahedron]", "O1": "1 Re at 1.72 Å and 4 Cs (1 at 3.01 and 3 at 3.73 Å)", "O2": "1 Mo at 1.77 Å and 4 Cs (1 at 3.13 and 3 at 3.73 Å)", "O3": "1 Mo at 1.77 Å and 4 Cs (1 at 3.00, 1 at 3.07 and 2 at 3.30 Å)", "O4": "1 Re at 1.73 Å and 4 Cs (1 at 3.20, 1 at 3.23 and 2 at 3.35 Å)"}, "shortest_distances_of_other_pairs_Å": {"Cs–Mo": 3.94, "Cs–Re": 4.0}, "lowest_mixture_of_other_formulas": [{"formula": "Cs2MoO4", "space_group": "Pnma", "share_of_atoms": 0.538, "formation_energy_eV_per_atom": -2.291, "structure_is_from": "the Materials Project"}, {"formula": "CsReO4", "space_group": "Pnma", "share_of_atoms": 0.462, "formation_energy_eV_per_atom": -2.056, "structure_is_from": "the Materials Project"}], "energy_above_that_mixture_meV_per_atom": -7}, "notes_on_the_results": {"notes": ["The relaxed crystal is itself among the listed phases, one built by analogy with a form of K₃MoReO₈.", "No moments survive from a start with parallel spins.", "The band gap is indirect, from a point near k = (0.29, 0.29, 1.5) to the zone-boundary point k = (0.5, 0, 0.5). The least direct gap lies at the zone-boundary point k = (0.5, 0, 0.5). Here k is in the reciprocal axes of the conventional cell."]}, "run_times": {"relaxation_and_ground_state": ["The learned potential PET-MAD, first guess at the structure, which DFT may not use (13 atoms): 14 s on 4 vCPUs (Intel Xeon).", "r²SCAN single point, 3 runs (13 atoms): from 8 s (25 k-points) to 25 s (196 k-points) on 4 vCPUs (Intel Xeon), summing to 56 s.", "r²SCAN relaxation (13 atoms, 36 k-points, 6 steps): 29 s on 4 vCPUs (Intel Xeon).", "r²SCAN single point with band energies, 2 runs (13 atoms, 36 k-points): 27 s (bands at 41 k-points) and 31 s (bands at 29 k-points) on 4 vCPUs (Intel Xeon).", "r²SCAN+SOC single point with band energies (13 atoms, 25 k-points, bands at 11 k-points): 10 s on 16 vCPUs (Intel Xeon).", "Together these used 13 vCPU-minutes."]}}